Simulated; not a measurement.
{"formula": "Ti3Ta3Si4", "space_group": "Amm2", "property": "surface energy and work function", "of": {"face": "(1 1 3)", "terminations": ["Ta, with Ti at 0.74 Å beneath it as cut", "Ti, with 2 Si at 0.10 Å beneath it as cut"]}, "method": {"name": "r²SCAN on a slab", "program": "dft", "known_error": "In our r²SCAN tests, work functions were 0.2 eV too low on average and up to 0.7 (37 faces of 16 crystals), and five elements' mean surface energies within 21% of measurement; compounds' are untested."}, "notes": ["The surface stress is rough: in our test on one face of a metal, it went from 0.8 to 1.9 N/m with the mesh and the thickness.", "The slab's two sides differ, so its energy and stress are their means, and any pair of numbers is in the order of the terminations.", "The slab is bare and stoichiometric. A learned potential (PET-OMat) chose its cut and starting positions, from which r²SCAN relaxed it, with its middle held. A reconstruction may have been missed, and no other thickness was tried.", "The values leave out spin–orbit coupling."], "values": {"mean_surface_energy_J_per_m2": 2.38, "work_function_eV": [4.06, 4.34], "mean_tensile_surface_stress_averaged_over_directions_N_per_m": 2.1, "outer_atoms_move_out_from_slab_middle_A": [{"Ta": -0.36}, {"Ti": -0.19}]}, "structure": {"cell": {"a": 3.438, "b": 9.414, "c": 9.46}, "sites": [["Ti", "2a", 0, 0, 0], ["Ti", "4d", 0, 0.1721, 0.3288], ["Ta", "2a", 0, 0, 0.6556], ["Ta", "4e", 0.5, 0.2495, 0.579], ["Si", "2b", 0.5, 0, 0.201], ["Si", "2b", 0.5, 0, 0.4511], ["Si", "4e", 0.5, 0.1276, 0.8312]], "relaxed_in": "r²SCAN", "starting_structure": "a guess, made by putting other elements into another crystal's structure, and relaxing or resizing it with learned potentials", "slab": {"atoms": 50, "thickness_A": 11.3, "surface_cell": {"a": 7.51, "b": 9.58, "gamma": 70.6}}}, "ground_state": {"method": "r²SCAN", "program": "dft", "energy_above_hull_meV_per_atom": 0, "magnetic_order": "none"}, "notes_on_the_results": {"notes": ["The cut breaks 17.7 Ti–Ta (3.01 to 3.49 Å), 13.3 Ti–Si (2.55 to 2.65 Å), 10.3 Ta–Si (2.59 to 2.67 Å), 5.9 Ta–Ta (3.00 to 3.44 Å) and 1.5 Si–Si (2.37 Å) bonds per nm², for the two new faces together.", "Another cut of this face gives 2.38 J/m², as the mean of its two sides."]}, "run_times": {"this_property": ["The learned potential PET-OMat, first guess at the structure, which DFT may not use (10 atoms): 7 s on 4 vCPUs (Intel Xeon).", "The learned potential PET-OMat, screening and relaxations of candidate slabs, 3 runs (at most 112 atoms): from 45 s (1 face) to 2.9 min (14 faces) on 16 vCPUs, summing to 4.4 min.", "r²SCAN relaxation in a fixed cell, 6 runs (cell with vacuum): from 43 s (20 atoms, 66 k-points, 5 steps) to 2.2 min (50 atoms, 20 k-points, 5 steps) on 16 vCPUs, summing to 7.6 min.", "r²SCAN single point, 10 runs: from 19 s (10 atoms, 1,344 k-points) to 2.2 min (30 atoms, 96 k-points, cell with vacuum) on 16 vCPUs, summing to 11 min.", "Together these used 6.2 vCPU-hours.", "These runs were for 6 cuts of its faces together."]}}